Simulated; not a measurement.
{"series": "Na on In's site in In2O3, at each charge, as a scatterer of heat", "what_changes": "the charge", "about": "These values are gathered from the members' own records, and the series may have further members that aren't given here. A pair of members is compared in the methods that have both. The methods disagree on it if two put it in opposite orders, each by more than any stated margin, and it's otherwise too close to tell if one is within that margin. Signs are counted likewise. A percentage is null where the mean size is within the margin. Agreement between methods doesn't show that they're right.", "quantities": [{"quantity": "the thermal resistivity that 1e20 defects per cm³ add at 300 K, in m K/kW", "methods_and_checks": ["Each value is from VASP's force constants in that method, our T-matrix for one defect, and phono3py's Boltzmann equation, with our own sum over the three lowest branches. HSE06 and PBEsol take part of their force constants from r²SCAN, so the three aren't independent. Scattering by free carriers is left out, and for dopants that give them the measured added resistivity is typically four times r²SCAN's. For other impurities r²SCAN's is typically off by a factor of 1.6, either way. Both missed our pass mark of 1.5. Defects nearly always lower the conductivity, so the tally of signs says little here."], "members": [{"member": "a charge of 0", "note": "It's at 24d (0.2838, 0, 0.25).", "r²SCAN": 20.8, "HSE06": 16.5, "PBEsol": 21.6}, {"member": "a charge of −2", "note": "It's at 24d (0.2838, 0, 0.25).", "r²SCAN": 7.64, "HSE06": 7.13, "PBEsol": 8.15}], "agreement": {"all methods": {"on_each_member's_sign": {"agree": 2, "disagree": 0}, "on_each_pair's_order": {"agree": 1, "disagree": 0}}, "HSE06 against r²SCAN": {"on_each_member's_sign": {"agree": 2, "disagree": 0}, "on_each_pair's_order": {"agree": 1, "disagree": 0}, "mean_difference": -2.41, "mean_absolute_difference_as_percent_of_the_mean_size": 16.9, "mean_absolute_difference_in_changes_between_members_as_percent_of_their_mean_size": 28.8}, "PBEsol against r²SCAN": {"on_each_member's_sign": {"agree": 2, "disagree": 0}, "on_each_pair's_order": {"agree": 1, "disagree": 0}, "mean_difference": 0.655, "mean_absolute_difference_as_percent_of_the_mean_size": 4.6, "mean_absolute_difference_in_changes_between_members_as_percent_of_their_mean_size": 2.2}}}, {"quantity": "the fall in the conductivity, as a mean over directions, at 300 K with 1e20 defects per cm³, in per cent", "methods_and_checks": ["Each value is from VASP's force constants in that method, our T-matrix for one defect, and phono3py's Boltzmann equation, with our own sum over the three lowest branches. HSE06 and PBEsol take part of their force constants from r²SCAN, so the three aren't independent. Scattering by free carriers is left out, and for dopants that give them the measured added resistivity is typically four times r²SCAN's. For other impurities r²SCAN's is typically off by a factor of 1.6, either way. Both missed our pass mark of 1.5. Defects nearly always lower the conductivity, so the tally of signs says little here."], "members": [{"member": "a charge of 0", "note": "It's at 24d (0.2838, 0, 0.25).", "r²SCAN": 21.1, "HSE06": 16.8, "PBEsol": 20.8}, {"member": "a charge of −2", "note": "It's at 24d (0.2838, 0, 0.25).", "r²SCAN": 9.0, "HSE06": 8.1, "PBEsol": 9.0}], "agreement": {"margin": 1.0, "all methods": {"on_each_member's_sign": {"agree": 2, "disagree": 0}, "on_each_pair's_order": {"agree": 1, "disagree": 0}}, "HSE06 against r²SCAN": {"on_each_member's_sign": {"agree": 2, "disagree": 0}, "on_each_pair's_order": {"agree": 1, "disagree": 0}, "mean_difference": -2.6, "mean_absolute_difference_as_percent_of_the_mean_size": 17.3, "mean_absolute_difference_in_changes_between_members_as_percent_of_their_mean_size": 28.1}, "PBEsol against r²SCAN": {"on_each_member's_sign": {"agree": 2, "disagree": 0}, "on_each_pair's_order": {"agree": 1, "disagree": 0}, "mean_difference": -0.15, "mean_absolute_difference_as_percent_of_the_mean_size": 1.0, "mean_absolute_difference_in_changes_between_members_as_percent_of_their_mean_size": 2.5}}}, {"quantity": "the guest's mean stiffness against being moved alone, as a change in per cent from that of the atom that it replaces", "methods_and_checks": ["Each value is from VASP's force constants in that method, our T-matrix for one defect, and phono3py's Boltzmann equation, with our own sum over the three lowest branches. HSE06 and PBEsol take part of their force constants from r²SCAN, so the three aren't independent. Scattering by free carriers is left out, and for dopants that give them the measured added resistivity is typically four times r²SCAN's. For other impurities r²SCAN's is typically off by a factor of 1.6, either way. Both missed our pass mark of 1.5."], "members": [{"member": "a charge of 0", "note": "It's at 24d (0.2838, 0, 0.25).", "r²SCAN": -57.0, "HSE06": -60.0, "PBEsol": -59.0}, {"member": "a charge of −2", "note": "It's at 24d (0.2838, 0, 0.25).", "r²SCAN": -68.0, "HSE06": -70.0, "PBEsol": -68.0}], "agreement": {"margin": 2.0, "all methods": {"on_each_member's_sign": {"agree": 2, "disagree": 0}, "on_each_pair's_order": {"agree": 1, "disagree": 0}}, "HSE06 against r²SCAN": {"on_each_member's_sign": {"agree": 2, "disagree": 0}, "on_each_pair's_order": {"agree": 1, "disagree": 0}, "mean_difference": -2.5, "mean_absolute_difference_as_percent_of_the_mean_size": 4.0, "mean_absolute_difference_in_changes_between_members_as_percent_of_their_mean_size": 9.1}, "PBEsol against r²SCAN": {"on_each_member's_sign": {"agree": 2, "disagree": 0}, "on_each_pair's_order": {"agree": 1, "disagree": 0}, "mean_difference": -1.0, "mean_absolute_difference_as_percent_of_the_mean_size": 1.6, "mean_absolute_difference_in_changes_between_members_as_percent_of_their_mean_size": 18.2}}}]}